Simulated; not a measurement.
{"formula": "HfMn2", "space_group": "P6_3/mmc", "property": "surface energy and work function", "of": {"face": "(1 0 -1 1)", "terminations": ["HfMn, with Mn at 0.36 Å beneath it as cut", "Hf, with 2 Mn at 0.58 Å beneath it as cut"]}, "method": {"name": "r²SCAN on a slab", "program": "dft", "known_error": "In our r²SCAN tests on four faces of Fe and Ni, work functions were 0.25 to 1.0 eV too low, and Fe's mean surface energy matched measurement; other magnets' are untested."}, "notes": ["The slab was started in the crystal's magnetic order, and no other was tried at the face.", "The surface stress is rough: in our test on one face of a metal, it went from 0.8 to 1.9 N/m with the mesh and the thickness.", "The moments are sizes, for each element's outermost atoms, however deep those lie. Each is within a sphere whose radius is about 0.4 of its atom's shortest bond, so a change in that bond at the face changes the value by that alone.", "The slab's two sides differ, so its energy and stress are their means, and any pair of numbers is in the order of the terminations.", "The slab is bare and stoichiometric. A learned potential (PET-OMat) chose its cut and starting positions, from which r²SCAN relaxed it, with its middle held. A reconstruction may have been missed, and no other thickness was tried.", "The values leave out spin–orbit coupling.", "The remaining notes are on the crystal's structure and ground state.", "A non-collinear magnetic order, of which none was calculated, may be lower.", "r²SCAN can give a metal moments that are too large, or that the real one lacks, and can choose the wrong order.", "r²SCAN's large moments on Mn made several metals' volumes over 5% too large in our tests."], "caution": "The crystal's structure or ground state is in some doubt; see the notes after the results.", "structure": {"cell": {"a": 5.154, "c": 8.262}, "sites": [["Hf", "4f", "1/3", "2/3", 0.0681], ["Mn", "2a", 0, 0, 0], ["Mn", "6h", 0.8289, 0.6578, 0.25]], "relaxed_in": "r²SCAN", "starting_structure": "a measured one from the Crystallography Open Database", "slab": {"atoms": 72, "thickness_A": 11.8, "surface_cell": {"a": 9.77, "b": 10.24, "gamma": 74.2}}}, "values": {"mean_surface_energy_J_per_m2": 2.29, "work_function_eV": [3.99, 3.8], "mean_tensile_surface_stress_averaged_over_directions_N_per_m": 0.4, "outer_atoms_move_out_from_slab_middle_A": [{"Hf": -0.09, "Mn": 0.04}, {"Hf": -0.17}], "moment_within_spheres_of_topmost_atoms_μB": [{"Mn": 3.79}, {"Mn": 3.62}], "their_moment_within_spheres_in_the_crystal_μB": [{"Mn": 2.98}, {"Mn": 3.04}]}, "ground_state": {"method": "r²SCAN", "program": "dft", "energy_above_hull_meV_per_atom": 0, "magnetic_order": "antiferromagnetic"}, "notes_on_the_results": {"notes": ["The cut breaks 39.5 Hf–Mn (2.93 to 3.05 Å), 14.5 Mn–Mn (2.48 to 2.65 Å) and 6.2 Hf–Hf (3.01 to 3.26 Å) bonds per nm², for the two new faces together.", "Another cut of this face gives 2.27 J/m², as the mean of its two sides.", "Another cut of this face gives 2.29 J/m².", "The remaining notes are on the crystal's structure and ground state.", "Its volume ends 7% larger than in the measured structure from which it began, which is beyond the usual error.", "In its magnetic order, a distortion strains the crystal by up to 1.3% and shifts atoms by up to 0.06 Å, which is averaged out in the structure that is given."]}, "run_times": {"this_property": ["The learned potential PET-OMat, first guess at the structure, which DFT may not use (24 atoms): 10 s on 4 vCPUs (AMD EPYC).", "The learned potential PET-OMat, screening and relaxations of candidate slabs, 3 runs (at most 96 atoms): from 69 s (1 face) to 5.2 min (7 faces) on 16 vCPUs (AMD EPYC), summing to 7.9 min.", "r²SCAN relaxation in a fixed cell, 6 runs (spin-polarised, cell with vacuum): from 8.7 min (72 atoms, 16 k-points, 6 steps) to 26 min (72 atoms, 16 k-points, 7 steps) on 16 vCPUs, summing to 80 min.", "r²SCAN single point, 9 runs (spin-polarised): from 1.8 min (24 atoms, 616 k-points) to 28 min (72 atoms, 36 k-points, cell with vacuum) on 16 vCPUs, summing to 96 min.", "Together these used 49 vCPU-hours.", "These runs were for 6 cuts of its faces together."]}}